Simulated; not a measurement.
{"material": "amorphous Al₀.₆Mg₀.₄O₁.₃ on SiGe", "family": "amorphous insulators on silicon, germanium and other cubic channels", "design": {"channel": "SiGe", "host": "Al", "guest": "Mg", "share": 0.4, "nitrogen": 0}, "what": "one periodic stack of amorphous Al₀.₆Mg₀.₄O₁.₃ and SiGe(001), with two interfaces", "formula": "Al38Mg25Ge44O98Si44", "method": "A stack is periodic, with two abrupt interfaces on SiGe(001), and has no native oxide, interlayer, hydrogen or fixed charge. The insulator has just enough extra anions to take the electrons of the faces' cut bonds. The channel is an unstrained, ordered cell of eight atoms, and not a random alloy. The insulator was melted and quenched between the faces by the learned potential PET-MAD, with every mass set to 25 u, under restraints that keep the channel whole, its back bonds free of anions, the anions apart and the film unpolarised. Then r²SCAN relaxed it for up to about eight steps at one k-point, with the channel's inner planes held, and lined up the two sides by the potentials at their atoms. The insulator's edges are medians over 6 cells of the glass alone, which PET-MAD quenched and r²SCAN relaxed. They are from PBE0 with 1/ε∞ of exact exchange, in one snapshot of PET-MAD's zero-point and 300 K vibrations. The channel's edges are HSE06's at r²SCAN's lattice, with the valence edge raised as spin–orbit coupling raises r²SCAN's. The code is our DFT code, but for the channel's lattice and spin–orbit shift and the glass's ε∞, which are VASP's.", "check_against_measurements": {"summary": "This method failed its check, against internal photoemission from one group on 12 channels and photoemission from seven groups on silicon. Between channels, a change in the insulator's conduction edge over the channel's valence edge was 0.68 eV off (root mean square), where 0.5 was allowed and predicting no change gives 0.70. A change of insulator was 0.69 eV off for electrons, against 0.64, and 0.87 for holes, against 0.92. Without silica, both were about twice as far off as predicting no change. Against internal photoemission, the conduction edges of insulators other than silica lay 0.5 eV too low on silicon, on average, and 0.5 eV too high on germanium. Barriers for holes were 0.7 eV too high on average, and Al₂O₃'s and HfO₂'s on silicon 0.9 to 2.3 eV too high. Nine of the alloy channels weren't compared, SiGe among them. The channel's gap, which the barrier for electrons subtracts, is unchecked, as are the density, the permittivity and the bonds.", "properties": {}}, "caveats": ["The potential feels no long-range field, and it sets where the ions near the interface end up, and so the interface's dipole. Melting eight pairs again in r²SCAN moved their mean barriers by up to 0.7 eV, and the standard errors leave that out.", "A stack has a gap if r²SCAN gives it over 0.3 eV at its one k-point. The others are averaged in, and the mean is unsound if they are the majority.", "By our own rule, a cell is partly crystallised if its cations' strongest Bragg peak is over half a perfect crystal's. Glassy ones have 0.15 to 0.4 of it, and some lie between.", "The hybrid's gaps of these glasses can miss those of real films by about 2 eV either way. Silica's is 9.9 eV against a measured 8.9 (Afanas'ev and Stesmans, 2000)."], "this_stack": {"electron_barrier_ev": 3.014, "hole_barrier_ev": 2.959, "r2scan_gap_at_one_k_point_ev": 0.642}, "mean_of_all_stacks": {"electron_barrier_ev": 2.269, "hole_barrier_ev": 3.703, "percent_with_a_gap": 90.0}, "partly_crystallised": false, "strongest_bragg_peak_of_the_cations": 0.206, "mean_atom_of_the_channel_faces": {"bonds_to_insulator_anions": 2.0, "bonds_to_insulator_cations": 0.062, "bonds_along_the_face": 0.0, "share_with_under_four_bonds": 0.062}, "largest_force_left_ev_angstrom": 0.054, "quench_ps": 14.4, "structure_from_learned_potential": {"lattice_angstrom": [[11.106, 0.0, 0.0], [0.0, 11.106, 0.0], [0.0, 0.0, 31.969]], "sites_fractional": [["Si", 0.0331, 0.024, 0.4383], ["Ge", 0.2562, 0.2311, 0.4313], ["Si", 0.999, 0.4855, 0.4334], ["Ge", 0.2729, 0.7746, 0.4274], ["Si", 0.4842, 0.9914, 0.4273], ["Ge", 0.7759, 0.279, 0.4373], ["Si", 0.5384, 0.5092, 0.4402], ["Ge", 0.7354, 0.7294, 0.4284], ["Si", 0.1295, 0.3736, 0.3911], ["Ge", 0.3843, 0.125, 0.3835], ["Si", 0.1183, 0.8811, 0.3904], ["Ge", 0.3918, 0.6152, 0.3944], ["Si", 0.6322, 0.3797, 0.3912], ["Ge", 0.8837, 0.1242, 0.3959], ["Si", 0.6204, 0.8738, 0.389], ["Ge", 0.8869, 0.6201, 0.3898], ["Si", 0.0043, 0.2481, 0.3487], ["Ge", 0.2448, 0.0005, 0.3455], ["Si", 0.0046, 0.7509, 0.3475], ["Ge", 0.2517, 0.5027, 0.3491], ["Si", 0.5108, 0.2563, 0.3467], ["Ge", 0.7504, 0.004, 0.3497], ["Si", 0.5023, 0.7466, 0.3473], ["Ge", 0.7509, 0.5032, 0.3464], ["Si", 0.1223, 0.125, 0.304], ["Ge", 0.3778, 0.375, 0.304], ["Si", 0.1223, 0.625, 0.304], ["Ge", 0.3778, 0.875, 0.304], ["Si", 0.6223, 0.125, 0.304], ["Ge", 0.8778, 0.375, 0.304], ["Si", 0.6223, 0.625, 0.304], ["Ge", 0.8778, 0.875, 0.304], ["Si", 0.0027, 0.0, 0.2606], ["Ge", 0.2472, 0.25, 0.2606], ["Si", 0.0027, 0.5, 0.2606], ["Ge", 0.2472, 0.75, 0.2606], ["Si", 0.5027, 0.0, 0.2606], ["Ge", 0.7472, 0.25, 0.2606], ["Si", 0.5027, 0.5, 0.2606], ["Ge", 0.7472, 0.75, 0.2606], ["Si", 0.1223, 0.375, 0.2171], ["Ge", 0.3778, 0.125, 0.2171], ["Si", 0.1223, 0.875, 0.2171], ["Ge", 0.3778, 0.625, 0.2171], ["Si", 0.6223, 0.375, 0.2171], ["Ge", 0.8778, 0.125, 0.2171], ["Si", 0.6223, 0.875, 0.2171], ["Ge", 0.8778, 0.625, 0.2171], ["Si", 0.0027, 0.25, 0.1737], ["Ge", 0.2472, 0.0, 0.1737], ["Si", 0.0027, 0.75, 0.1737], ["Ge", 0.2472, 0.5, 0.1737], ["Si", 0.5027, 0.25, 0.1737], ["Ge", 0.7472, 0.0, 0.1737], ["Si", 0.5027, 0.75, 0.1737], ["Ge", 0.7472, 0.5, 0.1737], ["Si", 0.1223, 0.125, 0.1303], ["Ge", 0.3778, 0.375, 0.1303], ["Si", 0.1223, 0.625, 0.1303], ["Ge", 0.3778, 0.875, 0.1303], ["Si", 0.6223, 0.125, 0.1303], ["Ge", 0.8778, 0.375, 0.1303], ["Si", 0.6223, 0.625, 0.1303], ["Ge", 0.8778, 0.875, 0.1303], ["Si", 0.9976, 0.0074, 0.0884], ["Ge", 0.2534, 0.2458, 0.0871], ["Si", 0.0035, 0.4997, 0.086], ["Ge", 0.2496, 0.7482, 0.0844], ["Si", 0.5037, 0.0022, 0.0846], ["Ge", 0.7415, 0.2551, 0.0841], ["Si", 0.4943, 0.5085, 0.0881], ["Ge", 0.7472, 0.7502, 0.0874], ["Si", 0.1392, 0.3822, 0.046], ["Ge", 0.3819, 0.1281, 0.0395], ["Si", 0.1168, 0.8825, 0.047], ["Ge", 0.3793, 0.6222, 0.0382], ["Si", 0.6012, 0.3844, 0.0436], ["Ge", 0.8879, 0.1394, 0.0427], ["Si", 0.6318, 0.8799, 0.0427], ["Ge", 0.8773, 0.6285, 0.0435], ["Si", 0.042, 0.2434, 0.0023], ["Ge", 0.228, 0.0129, 0.9999], ["Si", 0.9793, 0.7819, 0.004], ["Ge", 0.2457, 0.4969, 0.989], ["Si", 0.4693, 0.2829, 0.9939], ["Ge", 0.7774, 0.9981, 0.9988], ["Si", 0.5287, 0.7408, 0.9997], ["Ge", 0.725, 0.5164, 0.0015], ["Al", 0.8354, 0.4811, 0.5745], ["O", 0.9425, 0.0315, 0.6665], ["Al", 0.5871, 0.0153, 0.5148], ["Mg", 0.2493, 0.255, 0.8292], ["O", 0.0135, 0.7827, 0.8868], ["Al", 0.6887, 0.694, 0.9214], ["Mg", 0.8537, 0.8897, 0.5119], ["O", 0.7598, 0.2212, 0.6682], ["Mg", 0.0257, 0.3728, 0.5036], ["Al", 0.2519, 0.5998, 0.631], ["O", 0.4814, 0.8242, 0.9631], ["Al", 0.8593, 0.286, 0.6315], ["Al", 0.311, 0.0382, 0.8695], ["O", 0.9595, 0.3959, 0.5569], ["Al", 0.1715, 0.7226, 0.7217], ["O", 0.8265, 0.6224, 0.9299], ["O", 0.6941, 0.9757, 0.648], ["O", 0.023, 0.3947, 0.7547], ["O", 0.4424, 0.0563, 0.6275], ["O", 0.7892, 0.7682, 0.4771], ["Al", 0.1307, 0.0389, 0.7961], ["O", 0.0731, 0.9082, 0.8205], ["O", 0.0705, 0.5243, 0.4747], ["O", 0.6179, 0.2806, 0.7356], ["Mg", 0.7418, 0.1753, 0.5393], ["O", 0.9051, 0.3787, 0.4523], ["Al", 0.7664, 0.5429, 0.6652], ["O", 0.5346, 0.6471, 0.5407], ["Mg", 0.9904, 0.6976, 0.6683], ["Al", 0.0892, 0.4542, 0.8679], ["O", 0.5384, 0.4791, 0.7892], ["O", 0.1678, 0.6142, 0.5847], ["O", 0.5556, 0.8359, 0.6031], ["O", 0.3739, 0.089, 0.7294], ["Mg", 0.0687, 0.4756, 0.5975], ["O", 0.7405, 0.4903, 0.8496], ["O", 0.7201, 0.5078, 0.5393], ["O", 0.3042, 0.1645, 0.5743], ["O", 0.4201, 0.46, 0.8821], ["O", 0.5596, 0.6703, 0.8909], ["Mg", 0.7305, 0.819, 0.617], ["Al", 0.4118, 0.6174, 0.8829], ["Mg", 0.9277, 0.5549, 0.7492], ["Al", 0.7906, 0.062, 0.6792], ["O", 0.8412, 0.2038, 0.586], ["O", 0.7645, 0.5124, 0.7647], ["Mg", 0.4786, 0.2073, 0.5925], ["O", 0.1259, 0.134, 0.9842], ["Mg", 0.5309, 0.6804, 0.6731], ["Mg", 0.7029, 0.2485, 0.9307], ["O", 0.6315, 0.6457, 0.9772], ["Al", 0.9494, 0.7432, 0.5782], ["Al", 0.2477, 0.1645, 0.5237], ["Al", 0.9738, 0.2959, 0.7945], ["O", 0.3126, 0.6964, 0.9134], ["Al", 0.3588, 0.8382, 0.9281], ["O", 0.9698, 0.389, 0.8392], ["O", 0.7964, 0.0415, 0.7333], ["O", 0.0242, 0.7836, 0.7211], ["O", 0.2445, 0.1834, 0.6575], ["Mg", 0.5695, 0.4398, 0.8506], ["O", 0.0764, 0.1843, 0.814], ["O", 0.0424, 0.8073, 0.5388], ["O", 0.6464, 0.466, 0.6924], ["Mg", 0.0432, 0.7278, 0.8285], ["O", 0.1645, 0.6524, 0.6718], ["O", 0.245, 0.7591, 0.4812], ["Al", 0.1755, 0.43, 0.7493], ["Al", 0.4344, 0.8264, 0.7349], ["Al", 0.9017, 0.4164, 0.9337], ["O", 0.7056, 0.262, 0.4855], ["Al", 0.0359, 0.9652, 0.6291], ["Mg", 0.5184, 0.2526, 0.4927], ["O", 0.6441, 0.0299, 0.8686], ["O", 0.1481, 0.5827, 0.843], ["O", 0.0453, 0.0333, 0.5776], ["O", 0.2772, 0.8347, 0.7279], ["O", 0.9053, 0.5593, 0.6885], ["Al", 0.5552, 0.154, 0.8552], ["O", 0.4083, 0.6044, 0.636], ["O", 0.9935, 0.324, 0.9652], ["O", 0.9286, 0.596, 0.5946], ["O", 0.6441, 0.7078, 0.8127], ["Al", 0.7677, 0.6038, 0.8112], ["O", 0.2344, 0.0016, 0.5145], ["O", 0.4938, 0.2943, 0.6539], ["Al", 0.6387, 0.4347, 0.7499], ["O", 0.1073, 0.231, 0.5223], ["O", 0.8206, 0.2535, 0.8022], ["Mg", 0.3726, 0.233, 0.6975], ["O", 0.103, 0.0366, 0.7434], ["Mg", 0.4222, 0.4343, 0.6233], ["Mg", 0.9591, 0.9519, 0.7277], ["Al", 0.8018, 0.3427, 0.8499], ["Mg", 0.1858, 0.696, 0.5343], ["O", 0.5413, 0.2418, 0.9538], ["O", 0.1408, 0.1212, 0.4411], ["O", 0.8037, 0.7839, 0.5606], ["O", 0.4941, 0.3844, 0.5703], ["O", 0.6428, 0.2824, 0.868], ["O", 0.0155, 0.5133, 0.9121], ["Al", 0.6298, 0.3078, 0.6817], ["Al", 0.4248, 0.0485, 0.7789], ["O", 0.0217, 0.3098, 0.6344], ["Al", 0.1685, 0.3192, 0.6589], ["Al", 0.3375, 0.8785, 0.5061], ["O", 0.3529, 0.3594, 0.9751], ["Mg", 0.705, 0.6809, 0.5226], ["O", 0.4849, 0.6748, 0.7373], ["Al", 0.264, 0.5592, 0.8078], ["O", 0.6316, 0.6182, 0.4509], ["Al", 0.5182, 0.639, 0.7892], ["O", 0.0472, 0.7073, 0.9688], ["O", 0.2595, 0.402, 0.7955], ["O", 0.1565, 0.0462, 0.8834], ["Al", 0.5591, 0.4907, 0.5383], ["Al", 0.5379, 0.9428, 0.6439], ["O", 0.8612, 0.2936, 0.8997], ["Al", 0.4731, 0.7768, 0.5631], ["O", 0.7225, 0.8373, 0.9032], ["O", 0.9654, 0.8218, 0.6251], ["O", 0.7405, 0.0121, 0.5179], ["O", 0.6986, 0.6752, 0.65], ["O", 0.5386, 0.0731, 0.4645], ["Mg", 0.028, 0.1881, 0.882], ["O", 0.4735, 0.9, 0.7809], ["O", 0.2629, 0.9402, 0.9539], ["O", 0.4958, 0.8892, 0.5198], ["O", 0.1778, 0.3253, 0.8817], ["O", 0.3193, 0.7976, 0.5545], ["Al", 0.9765, 0.6682, 0.9217], ["O", 0.5399, 0.1375, 0.8008], ["O", 0.9158, 0.0296, 0.8851], ["Mg", 0.0121, 0.2119, 0.5732], ["O", 0.3772, 0.9017, 0.4465], ["O", 0.5127, 0.4402, 0.4844], ["O", 0.1937, 0.5945, 0.7569], ["O", 0.4939, 0.8551, 0.6854], ["O", 0.4039, 0.9163, 0.8815], ["O", 0.3963, 0.178, 0.8737], ["O", 0.2329, 0.4322, 0.6267], ["O", 0.9946, 0.9821, 0.4854], ["O", 0.9126, 0.6551, 0.8012], ["O", 0.2372, 0.3589, 0.707], ["Al", 0.7674, 0.9874, 0.9006], ["Al", 0.2866, 0.0752, 0.6205], ["Mg", 0.3486, 0.325, 0.9103], ["O", 0.8826, 0.8787, 0.9849], ["Mg", 0.7022, 0.1538, 0.7698], ["Mg", 0.2331, 0.9987, 0.7054], ["O", 0.1908, 0.9637, 0.6422], ["O", 0.5602, 0.1505, 0.5425], ["O", 0.7615, 0.4104, 0.9617], ["O", 0.2887, 0.068, 0.8123], ["Al", 0.0398, 0.9355, 0.8746], ["O", 0.3327, 0.2327, 0.4818], ["Al", 0.0881, 0.9588, 0.5317], ["O", 0.7467, 0.068, 0.9498], ["O", 0.3901, 0.6418, 0.8245], ["O", 0.7849, 0.4269, 0.6242], ["Mg", 0.5787, 0.8466, 0.8575]]}, "structure_after_r2scan": {"lattice_angstrom": [[11.106, 0.0, 0.0], [0.0, 11.106, 0.0], [0.0, 0.0, 31.969]], "sites_fractional": [["Si", 0.0267, 0.0192, 0.438], ["Ge", 0.2484, 0.2262, 0.4319], ["Si", 0.9936, 0.4804, 0.434], ["Ge", 0.2665, 0.7704, 0.4275], ["Si", 0.4772, 0.9858, 0.4276], ["Ge", 0.7686, 0.2761, 0.4374], ["Si", 0.5321, 0.5054, 0.4393], ["Ge", 0.7298, 0.7253, 0.4288], ["Si", 0.1258, 0.3714, 0.3913], ["Ge", 0.3806, 0.1235, 0.3842], ["Si", 0.1152, 0.8772, 0.3905], ["Ge", 0.3858, 0.614, 0.3949], ["Si", 0.6282, 0.3763, 0.3911], ["Ge", 0.8774, 0.1219, 0.3966], ["Si", 0.6168, 0.87, 0.3897], ["Ge", 0.8832, 0.6192, 0.3908], ["Si", 0.0012, 0.2452, 0.349], ["Ge", 0.2422, 0.9977, 0.3456], ["Si", 0.0013, 0.7484, 0.3472], ["Ge", 0.249, 0.4996, 0.3487], ["Si", 0.5076, 0.2536, 0.3464], ["Ge", 0.7475, 0.0006, 0.3495], ["Si", 0.4993, 0.7439, 0.3472], ["Ge", 0.749, 0.5008, 0.3465], ["Si", 0.1223, 0.125, 0.304], ["Ge", 0.3778, 0.375, 0.304], ["Si", 0.1223, 0.625, 0.304], ["Ge", 0.3778, 0.875, 0.304], ["Si", 0.6223, 0.125, 0.304], ["Ge", 0.8778, 0.375, 0.304], ["Si", 0.6223, 0.625, 0.304], ["Ge", 0.8778, 0.875, 0.304], ["Si", 0.0027, 0.0, 0.2606], ["Ge", 0.2472, 0.25, 0.2606], ["Si", 0.0027, 0.5, 0.2606], ["Ge", 0.2472, 0.75, 0.2606], ["Si", 0.5027, 0.0, 0.2606], ["Ge", 0.7472, 0.25, 0.2606], ["Si", 0.5027, 0.5, 0.2606], ["Ge", 0.7472, 0.75, 0.2606], ["Si", 0.1223, 0.375, 0.2171], ["Ge", 0.3778, 0.125, 0.2171], ["Si", 0.1223, 0.875, 0.2171], ["Ge", 0.3778, 0.625, 0.2171], ["Si", 0.6223, 0.375, 0.2171], ["Ge", 0.8778, 0.125, 0.2171], ["Si", 0.6223, 0.875, 0.2171], ["Ge", 0.8778, 0.625, 0.2171], ["Si", 0.0027, 0.25, 0.1737], ["Ge", 0.2472, 0.0, 0.1737], ["Si", 0.0027, 0.75, 0.1737], ["Ge", 0.2472, 0.5, 0.1737], ["Si", 0.5027, 0.25, 0.1737], ["Ge", 0.7472, 0.0, 0.1737], ["Si", 0.5027, 0.75, 0.1737], ["Ge", 0.7472, 0.5, 0.1737], ["Si", 0.1223, 0.125, 0.1303], ["Ge", 0.3778, 0.375, 0.1303], ["Si", 0.1223, 0.625, 0.1303], ["Ge", 0.3778, 0.875, 0.1303], ["Si", 0.6223, 0.125, 0.1303], ["Ge", 0.8778, 0.375, 0.1303], ["Si", 0.6223, 0.625, 0.1303], ["Ge", 0.8778, 0.875, 0.1303], ["Si", 0.9979, 0.0049, 0.0882], ["Ge", 0.2573, 0.2423, 0.087], ["Si", 0.9982, 0.5033, 0.0871], ["Ge", 0.2443, 0.7513, 0.0868], ["Si", 0.5044, 0.0018, 0.0854], ["Ge", 0.7407, 0.2571, 0.0838], ["Si", 0.5004, 0.5018, 0.0873], ["Ge", 0.7468, 0.7487, 0.0877], ["Si", 0.1183, 0.369, 0.0483], ["Ge", 0.3849, 0.1236, 0.0386], ["Si", 0.1156, 0.8781, 0.0466], ["Ge", 0.3844, 0.6372, 0.0429], ["Si", 0.614, 0.3913, 0.0394], ["Ge", 0.881, 0.1324, 0.0426], ["Si", 0.6302, 0.8778, 0.0434], ["Ge", 0.8756, 0.6284, 0.043], ["Si", 0.037, 0.2257, 0.0025], ["Ge", 0.2317, 0.0024, 0.0013], ["Si", 0.9788, 0.7768, 0.0038], ["Ge", 0.2696, 0.4752, 0.0124], ["Si", 0.4732, 0.2831, 0.9965], ["Ge", 0.774, 0.9886, 0.9985], ["Si", 0.5245, 0.7466, 0.9998], ["Ge", 0.737, 0.5277, 0.9922], ["Al", 0.8212, 0.4714, 0.5749], ["O", 0.9285, 0.0208, 0.6663], ["Al", 0.5772, 0.0079, 0.5156], ["Mg", 0.2302, 0.2409, 0.8297], ["O", 0.9904, 0.764, 0.8874], ["Al", 0.6666, 0.6897, 0.9216], ["Mg", 0.8447, 0.8817, 0.5134], ["O", 0.7458, 0.2096, 0.6684], ["Mg", 0.0159, 0.3657, 0.5043], ["Al", 0.2369, 0.59, 0.6313], ["O", 0.4708, 0.8263, 0.9636], ["Al", 0.8462, 0.275, 0.6321], ["Al", 0.2931, 0.0218, 0.8696], ["O", 0.9456, 0.3866, 0.5571], ["Al", 0.155, 0.7095, 0.7225], ["O", 0.8027, 0.6226, 0.9406], ["O", 0.6793, 0.9634, 0.6488], ["O", 0.0072, 0.3774, 0.755], ["O", 0.4288, 0.0452, 0.6288], ["O", 0.7811, 0.7609, 0.4782], ["Al", 0.114, 0.0223, 0.7965], ["O", 0.0573, 0.8912, 0.8212], ["O", 0.0634, 0.5177, 0.476], ["O", 0.5987, 0.2647, 0.7349], ["Mg", 0.7326, 0.1675, 0.5393], ["O", 0.8987, 0.3742, 0.4523], ["Al", 0.7506, 0.5307, 0.6656], ["O", 0.521, 0.6405, 0.5399], ["Mg", 0.9744, 0.6859, 0.6692], ["Al", 0.0712, 0.4403, 0.8681], ["O", 0.5221, 0.4615, 0.79], ["O", 0.1531, 0.6067, 0.585], ["O", 0.5399, 0.8239, 0.6043], ["O", 0.3569, 0.0752, 0.7299], ["Mg", 0.0545, 0.4671, 0.5978], ["O", 0.7265, 0.4763, 0.8524], ["O", 0.706, 0.5002, 0.5399], ["O", 0.2929, 0.1523, 0.5744], ["O", 0.4089, 0.4475, 0.8847], ["O", 0.5408, 0.6634, 0.891], ["Mg", 0.7153, 0.8065, 0.6177], ["Al", 0.3951, 0.6044, 0.8841], ["Mg", 0.9095, 0.5363, 0.7499], ["Al", 0.7767, 0.0507, 0.679], ["O", 0.8301, 0.1931, 0.5865], ["O", 0.7491, 0.4889, 0.7671], ["Mg", 0.4656, 0.196, 0.5928], ["O", 0.1332, 0.1263, 0.9875], ["Mg", 0.5149, 0.6692, 0.6731], ["Mg", 0.6844, 0.2335, 0.9291], ["O", 0.6125, 0.6443, 0.9767], ["Al", 0.9365, 0.7332, 0.5788], ["Al", 0.2359, 0.1557, 0.5239], ["Al", 0.9573, 0.2792, 0.7946], ["O", 0.3023, 0.6804, 0.9181], ["Al", 0.3473, 0.8262, 0.9283], ["O", 0.9536, 0.3729, 0.8394], ["O", 0.7809, 0.0289, 0.7331], ["O", 0.0094, 0.7731, 0.7215], ["O", 0.2314, 0.1749, 0.6567], ["Mg", 0.5543, 0.4263, 0.8514], ["O", 0.0588, 0.1675, 0.8151], ["O", 0.0276, 0.799, 0.5386], ["O", 0.6328, 0.4523, 0.6933], ["Mg", 0.0242, 0.7119, 0.8285], ["O", 0.1493, 0.639, 0.6728], ["O", 0.2362, 0.7521, 0.481], ["Al", 0.159, 0.4164, 0.7495], ["Al", 0.4192, 0.8121, 0.7361], ["Al", 0.8966, 0.3796, 0.9323], ["O", 0.6981, 0.2562, 0.4855], ["Al", 0.0228, 0.9545, 0.6292], ["Mg", 0.5087, 0.2473, 0.4938], ["O", 0.6257, 0.0173, 0.8691], ["O", 0.1318, 0.5696, 0.8449], ["O", 0.0324, 0.0227, 0.5776], ["O", 0.2621, 0.8204, 0.7295], ["O", 0.8878, 0.5485, 0.6898], ["Al", 0.5375, 0.1404, 0.8548], ["O", 0.3934, 0.5935, 0.636], ["O", 0.9954, 0.2978, 0.9625], ["O", 0.9136, 0.5864, 0.595], ["O", 0.6265, 0.6883, 0.8125], ["Al", 0.7506, 0.5856, 0.812], ["O", 0.2223, 0.9935, 0.5143], ["O", 0.4797, 0.2838, 0.653], ["Al", 0.6217, 0.4175, 0.75], ["O", 0.0954, 0.222, 0.5227], ["O", 0.8039, 0.2375, 0.8024], ["Mg", 0.3589, 0.2198, 0.6975], ["O", 0.0873, 0.0229, 0.744], ["Mg", 0.4071, 0.4239, 0.6223], ["Mg", 0.943, 0.9401, 0.7273], ["Al", 0.786, 0.327, 0.8495], ["Mg", 0.1729, 0.6871, 0.534], ["O", 0.5217, 0.2411, 0.9522], ["O", 0.1343, 0.1159, 0.4419], ["O", 0.7906, 0.7749, 0.5616], ["O", 0.4788, 0.3761, 0.5688], ["O", 0.6261, 0.2681, 0.8679], ["O", 0.9866, 0.4977, 0.9118], ["Al", 0.6149, 0.2954, 0.6812], ["Al", 0.4074, 0.0346, 0.7792], ["O", 0.0077, 0.3005, 0.6353], ["Al", 0.1549, 0.3097, 0.659], ["Al", 0.3264, 0.8716, 0.5065], ["O", 0.3507, 0.3655, 0.9817], ["Mg", 0.6934, 0.6734, 0.5228], ["O", 0.4671, 0.6598, 0.7381], ["Al", 0.2449, 0.5457, 0.8085], ["O", 0.6268, 0.6123, 0.4507], ["Al", 0.4999, 0.6205, 0.7895], ["O", 0.0382, 0.6937, 0.9687], ["O", 0.2403, 0.3886, 0.7964], ["O", 0.1391, 0.0271, 0.8844], ["Al", 0.5454, 0.4844, 0.5378], ["Al", 0.5233, 0.9307, 0.6451], ["O", 0.8468, 0.2655, 0.8981], ["Al", 0.4593, 0.7686, 0.5633], ["O", 0.7116, 0.8242, 0.9013], ["O", 0.9546, 0.8107, 0.6256], ["O", 0.7305, 0.004, 0.5182], ["O", 0.6826, 0.6629, 0.6507], ["O", 0.5296, 0.0661, 0.4654], ["Mg", 0.0094, 0.1656, 0.881], ["O", 0.4582, 0.886, 0.7827], ["O", 0.254, 0.9308, 0.9542], ["O", 0.484, 0.8829, 0.5207], ["O", 0.1633, 0.3145, 0.8827], ["O", 0.3061, 0.7896, 0.5546], ["Al", 0.9559, 0.653, 0.924], ["O", 0.5223, 0.1238, 0.8009], ["O", 0.8993, 0.0118, 0.8848], ["Mg", 0.0005, 0.2023, 0.5738], ["O", 0.3693, 0.8968, 0.4466], ["O", 0.5027, 0.4357, 0.4833], ["O", 0.1748, 0.581, 0.7581], ["O", 0.4795, 0.8434, 0.6869], ["O", 0.3856, 0.899, 0.8804], ["O", 0.3799, 0.1617, 0.8745], ["O", 0.218, 0.4227, 0.6267], ["O", 0.9857, 0.9746, 0.4847], ["O", 0.8944, 0.6376, 0.8018], ["O", 0.2233, 0.3476, 0.7074], ["Al", 0.7504, 0.9746, 0.8998], ["Al", 0.2734, 0.0645, 0.6209], ["Mg", 0.3373, 0.3097, 0.9103], ["O", 0.8837, 0.8751, 0.9843], ["Mg", 0.6854, 0.1389, 0.7691], ["Mg", 0.2172, 0.9831, 0.7061], ["O", 0.1774, 0.9533, 0.6428], ["O", 0.551, 0.1432, 0.5431], ["O", 0.7599, 0.3962, 0.9597], ["O", 0.2712, 0.0526, 0.8129], ["Al", 0.022, 0.9165, 0.875], ["O", 0.323, 0.2261, 0.4828], ["Al", 0.0769, 0.9498, 0.5316], ["O", 0.7323, 0.0549, 0.9498], ["O", 0.3729, 0.6253, 0.8257], ["O", 0.7708, 0.4156, 0.6245], ["Mg", 0.5599, 0.8329, 0.853]]}, "definitions": "The barrier for holes is the channel's valence edge less the insulator's, and that for electrons is the insulator's conduction edge less the channel's. By our own rule, the glass's valence edge passes over one filled level for every 20 anions, which in oxides usually puts it 0.2 to 0.7 eV under the highest, and with nitrogen can put it further. Its conduction edge passes over up to as many empty levels that are spread over fewer than ten atoms.", "run_times": ["r²SCAN and HSE06 on the channel's crystal in our DFT code (8 atoms): 40 s on 16 vCPUs (AMD EPYC).", "melt, quench and vibrations of the glass with PET-MAD, 6 runs (131 atoms): 1,795 to 3,274 s each on 4 vCPUs (AMD EPYC, Intel Xeon).", "r²SCAN relaxation of the glass in our DFT code, 6 runs (131 atoms): 74 to 202 s each on 16 vCPUs (AMD EPYC, Intel Xeon).", "levels of the glass in our DFT code, once with HSE06 and twice with dielectric-dependent PBE0, 6 runs (131 atoms): 227 to 406 s each on 16 vCPUs (AMD EPYC).", "melt and quench of the insulator on the channel with PET-MAD, 10 runs (249 atoms): 573 to 1,415 s each on 16 vCPUs (AMD EPYC, Intel Xeon).", "r²SCAN relaxation of the stack in our DFT code, 10 runs (249 atoms): 131 to 467 s each on 16 vCPUs (AMD EPYC, Intel Xeon)."]}